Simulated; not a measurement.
{"material": "amorphous Al₂O₃ on InAlAs₂", "family": "amorphous insulators on silicon, germanium and other cubic channels", "design": {"channel": "InAlAs2", "host": "Al", "guest": null, "share": 0.1, "nitrogen": 0}, "what": "one periodic stack of amorphous Al₂O₃ and InAlAs₂(001), with two interfaces", "formula": "Al92In24As40O114", "method": "A stack is periodic, with two abrupt interfaces on InAlAs₂(001), and has no native oxide, interlayer, hydrogen or fixed charge. Both of the channel's faces end in Al and In. The insulator has just enough extra anions to take the electrons of the faces' cut bonds. The channel is an unstrained, ordered cell of eight atoms, and not a random alloy. The insulator was melted and quenched between the faces by the learned potential PET-MAD, with every mass set to 25 u, under restraints that keep the channel whole, its back bonds free of anions, the anions apart and the film unpolarised. Then r²SCAN relaxed it for up to about eight steps at one k-point, with the channel's inner planes held, and lined up the two sides by the potentials at their atoms. The insulator's edges are medians over 6 cells of the glass alone, which PET-MAD quenched and r²SCAN relaxed. They are from PBE0 with 1/ε∞ of exact exchange, in one snapshot of PET-MAD's zero-point and 300 K vibrations. The channel's edges are HSE06's at r²SCAN's lattice, with the valence edge raised as spin–orbit coupling raises r²SCAN's. The code is our DFT code, but for the channel's lattice and spin–orbit shift and the glass's ε∞, which are VASP's.", "check_against_measurements": {"summary": "This method failed its check, against internal photoemission from one group on 12 channels and photoemission from seven groups on silicon. Between channels, a change in the insulator's conduction edge over the channel's valence edge was 0.68 eV off (root mean square), where 0.5 was allowed and predicting no change gives 0.70. A change of insulator was 0.69 eV off for electrons, against 0.64, and 0.87 for holes, against 0.92. Without silica, both were about twice as far off as predicting no change. Against internal photoemission, the conduction edges of insulators other than silica lay 0.5 eV too low on silicon, on average, and 0.5 eV too high on germanium. Barriers for holes were 0.7 eV too high on average, and Al₂O₃'s and HfO₂'s on silicon 0.9 to 2.3 eV too high. Nine of the alloy channels weren't compared, SiGe among them. The channel's gap, which the barrier for electrons subtracts, is unchecked, as are the density, the permittivity and the bonds.", "properties": {}}, "caveats": ["The potential feels no long-range field, and it sets where the ions near the interface end up, and so the interface's dipole. Melting eight pairs again in r²SCAN moved their mean barriers by up to 0.7 eV, and the standard errors leave that out.", "A stack has a gap if r²SCAN gives it over 0.3 eV at its one k-point. The others are averaged in, and the mean is unsound if they are the majority.", "By our own rule, a cell is partly crystallised if its cations' strongest Bragg peak is over half a perfect crystal's. Glassy ones have 0.15 to 0.4 of it, and some lie between.", "The hybrid's gaps of these glasses can miss those of real films by about 2 eV either way. Silica's is 9.9 eV against a measured 8.9 (Afanas'ev and Stesmans, 2000)."], "against_photoemission": "In this design's mean, the insulator's conduction edge over the channel's valence edge is 0.31 eV below one group's measured value, and the barrier for holes is 1.51 eV above what follows from that group's gap of the insulator.", "this_stack": {"electron_barrier_ev": 1.938, "hole_barrier_ev": 3.95, "r2scan_gap_at_one_k_point_ev": 1.76}, "mean_of_all_stacks": {"electron_barrier_ev": 1.977, "hole_barrier_ev": 3.912, "percent_with_a_gap": 100.0}, "partly_crystallised": false, "strongest_bragg_peak_of_the_cations": 0.17, "mean_atom_of_the_channel_faces": {"bonds_to_insulator_anions": 2.25, "bonds_to_insulator_cations": 0.5, "bonds_along_the_face": 0.0, "share_with_under_four_bonds": 0.0}, "largest_force_left_ev_angstrom": 0.096, "quench_ps": 14.1, "structure_from_learned_potential": {"lattice_angstrom": [[11.771, 0.0, 0.0], [0.0, 11.771, 0.0], [0.0, 0.0, 31.787]], "sites_fractional": [["Al", 0.9927, 0.9925, 0.4585], ["In", 0.219, 0.1815, 0.4601], ["Al", 0.9746, 0.4683, 0.4703], ["In", 0.2624, 0.7625, 0.4628], ["Al", 0.4849, 0.971, 0.4609], ["In", 0.7706, 0.2675, 0.4521], ["Al", 0.5286, 0.5453, 0.4695], ["In", 0.7645, 0.7424, 0.4608], ["As", 0.1126, 0.3584, 0.4232], ["As", 0.39, 0.1144, 0.4145], ["As", 0.1142, 0.8672, 0.4152], ["As", 0.39, 0.6272, 0.418], ["As", 0.6064, 0.386, 0.4206], ["As", 0.889, 0.1217, 0.4112], ["As", 0.6197, 0.8666, 0.4168], ["As", 0.89, 0.6088, 0.4162], ["Al", 0.0033, 0.2508, 0.3693], ["In", 0.2473, 0.9949, 0.3686], ["Al", 0.997, 0.7421, 0.3705], ["In", 0.2475, 0.4946, 0.3744], ["Al", 0.4994, 0.2545, 0.3715], ["In", 0.7452, 0.9968, 0.3695], ["Al", 0.5008, 0.7493, 0.37], ["In", 0.7451, 0.4989, 0.3701], ["As", 0.1142, 0.125, 0.324], ["As", 0.3858, 0.375, 0.324], ["As", 0.1142, 0.625, 0.324], ["As", 0.3858, 0.875, 0.324], ["As", 0.6142, 0.125, 0.324], ["As", 0.8858, 0.375, 0.324], ["As", 0.6142, 0.625, 0.324], ["As", 0.8858, 0.875, 0.324], ["Al", 0.0, 0.0, 0.2777], ["In", 0.25, 0.25, 0.2777], ["Al", 0.0, 0.5, 0.2777], ["In", 0.25, 0.75, 0.2777], ["Al", 0.5, 0.0, 0.2777], ["In", 0.75, 0.25, 0.2777], ["Al", 0.5, 0.5, 0.2777], ["In", 0.75, 0.75, 0.2777], ["As", 0.1142, 0.375, 0.2314], ["As", 0.3858, 0.125, 0.2314], ["As", 0.1142, 0.875, 0.2314], ["As", 0.3858, 0.625, 0.2314], ["As", 0.6142, 0.375, 0.2314], ["As", 0.8858, 0.125, 0.2314], ["As", 0.6142, 0.875, 0.2314], ["As", 0.8858, 0.625, 0.2314], ["Al", 0.0, 0.25, 0.1852], ["In", 0.25, 0.0, 0.1852], ["Al", 0.0, 0.75, 0.1852], ["In", 0.25, 0.5, 0.1852], ["Al", 0.5, 0.25, 0.1852], ["In", 0.75, 0.0, 0.1852], ["Al", 0.5, 0.75, 0.1852], ["In", 0.75, 0.5, 0.1852], ["As", 0.1142, 0.125, 0.1389], ["As", 0.3858, 0.375, 0.1389], ["As", 0.1142, 0.625, 0.1389], ["As", 0.3858, 0.875, 0.1389], ["As", 0.6142, 0.125, 0.1389], ["As", 0.8858, 0.375, 0.1389], ["As", 0.6142, 0.625, 0.1389], ["As", 0.8858, 0.875, 0.1389], ["Al", 0.0043, 0.9988, 0.0952], ["In", 0.2653, 0.2383, 0.0928], ["Al", 0.0005, 0.5002, 0.0918], ["In", 0.2615, 0.7408, 0.0919], ["Al", 0.5016, 0.9987, 0.0895], ["In", 0.7533, 0.2482, 0.0908], ["Al", 0.5067, 0.4959, 0.0916], ["In", 0.7649, 0.7329, 0.0905], ["As", 0.1376, 0.3808, 0.0541], ["As", 0.4015, 0.131, 0.0383], ["As", 0.1408, 0.8945, 0.0524], ["As", 0.4006, 0.6208, 0.0414], ["As", 0.6213, 0.3765, 0.0426], ["As", 0.903, 0.1264, 0.0478], ["As", 0.6231, 0.8654, 0.0465], ["As", 0.9087, 0.6256, 0.0402], ["Al", 0.0257, 0.2622, 0.007], ["In", 0.2235, 0.0453, 0.9968], ["Al", 0.0499, 0.8216, 0.9916], ["In", 0.279, 0.4743, 0.9977], ["Al", 0.5084, 0.2699, 0.9887], ["In", 0.7887, 0.9692, 0.0096], ["Al", 0.5452, 0.7224, 0.9968], ["In", 0.7667, 0.4939, 0.9965], ["O", 0.955, 0.5596, 0.9263], ["O", 0.8104, 0.9645, 0.5662], ["Al", 0.9984, 0.161, 0.6939], ["O", 0.0919, 0.9444, 0.9553], ["Al", 0.941, 0.9427, 0.9327], ["Al", 0.1626, 0.9349, 0.7839], ["O", 0.073, 0.3554, 0.6309], ["O", 0.2175, 0.6115, 0.7846], ["Al", 0.5958, 0.1587, 0.5241], ["O", 0.0195, 0.3292, 0.906], ["Al", 0.9369, 0.7911, 0.7931], ["O", 0.9614, 0.0442, 0.7255], ["O", 0.6923, 0.8399, 0.9041], ["Al", 0.7739, 0.7923, 0.7199], ["O", 0.4405, 0.4836, 0.8062], ["O", 0.6712, 0.5181, 0.814], ["O", 0.6208, 0.1262, 0.5794], ["Al", 0.2171, 0.2883, 0.8454], ["Al", 0.2022, 0.8642, 0.9265], ["Al", 0.404, 0.677, 0.9119], ["Al", 0.8887, 0.8556, 0.538], ["Al", 0.6979, 0.5626, 0.7563], ["O", 0.3449, 0.5725, 0.5931], ["O", 0.1121, 0.6495, 0.8683], ["O", 0.7456, 0.4394, 0.9287], ["Al", 0.3252, 0.8956, 0.8576], ["Al", 0.4173, 0.2709, 0.6341], ["O", 0.3669, 0.5346, 0.733], ["Al", 0.4175, 0.0345, 0.63], ["O", 0.0443, 0.5703, 0.4964], ["O", 0.1866, 0.4048, 0.7219], ["O", 0.7709, 0.0308, 0.6381], ["O", 0.4624, 0.287, 0.7458], ["O", 0.9102, 0.8573, 0.9828], ["Al", 0.4437, 0.3769, 0.543], ["Al", 0.2986, 0.6666, 0.6357], ["Al", 0.6469, 0.3381, 0.9072], ["Al", 0.5234, 0.2062, 0.7036], ["Al", 0.2799, 0.2128, 0.5628], ["O", 0.9071, 0.1957, 0.5742], ["O", 0.5337, 0.0336, 0.5058], ["Al", 0.2242, 0.5658, 0.7128], ["Al", 0.3634, 0.6029, 0.7837], ["Al", 0.2446, 0.4609, 0.6029], ["O", 0.9165, 0.8207, 0.7394], ["O", 0.9063, 0.2077, 0.8318], ["Al", 0.3764, 0.1964, 0.7781], ["O", 0.0821, 0.0456, 0.8081], ["O", 0.5672, 0.9974, 0.9523], ["Al", 0.6725, 0.0112, 0.6787], ["Al", 0.6847, 0.0368, 0.7646], ["O", 0.6314, 0.8393, 0.583], ["Al", 0.8944, 0.0501, 0.6017], ["Al", 0.489, 0.8178, 0.5933], ["O", 0.9343, 0.3669, 0.9856], ["O", 0.6725, 0.5835, 0.5716], ["Al", 0.9013, 0.3339, 0.74], ["O", 0.7825, 0.3524, 0.7704], ["O", 0.4809, 0.7248, 0.5497], ["O", 0.3724, 0.1567, 0.6], ["O", 0.2936, 0.3607, 0.5571], ["O", 0.3097, 0.7778, 0.8924], ["O", 0.5607, 0.9344, 0.7921], ["Al", 0.6835, 0.9886, 0.9198], ["O", 0.5975, 0.4855, 0.7314], ["Al", 0.6388, 0.6997, 0.9164], ["Al", 0.6183, 0.2647, 0.6037], ["O", 0.6266, 0.1106, 0.7182], ["O", 0.972, 0.6435, 0.7949], ["O", 0.0191, 0.7619, 0.5537], ["Al", 0.7579, 0.1498, 0.8352], ["O", 0.8733, 0.4429, 0.8517], ["O", 0.1586, 0.4184, 0.9532], ["Al", 0.9578, 0.1109, 0.7842], ["O", 0.5584, 0.9867, 0.6435], ["O", 0.6219, 0.6465, 0.4875], ["O", 0.2747, 0.7139, 0.692], ["O", 0.8246, 0.8234, 0.8237], ["Al", 0.3482, 0.9729, 0.5337], ["Al", 0.3672, 0.8295, 0.6862], ["O", 0.8971, 0.4361, 0.5738], ["O", 0.3681, 0.8991, 0.485], ["O", 0.7795, 0.7586, 0.5253], ["O", 0.9122, 0.8999, 0.4862], ["O", 0.1372, 0.1794, 0.5735], ["Al", 0.1771, 0.3303, 0.6744], ["O", 0.1764, 0.7423, 0.6155], ["O", 0.0803, 0.6324, 0.7128], ["O", 0.3562, 0.551, 0.9315], ["O", 0.4163, 0.9457, 0.5822], ["O", 0.3396, 0.0788, 0.7456], ["O", 0.2597, 0.2756, 0.7928], ["O", 0.0979, 0.3645, 0.8263], ["O", 0.4973, 0.2663, 0.5148], ["Al", 0.1597, 0.2787, 0.9245], ["Al", 0.9728, 0.5791, 0.7456], ["O", 0.3972, 0.1581, 0.6759], ["Al", 0.0253, 0.2266, 0.6064], ["Al", 0.4131, 0.9707, 0.7734], ["Al", 0.5477, 0.7917, 0.7679], ["O", 0.0315, 0.8411, 0.6621], ["Al", 0.1203, 0.0502, 0.5429], ["O", 0.5675, 0.2632, 0.656], ["Al", 0.8332, 0.3015, 0.5434], ["Al", 0.8323, 0.5225, 0.8963], ["O", 0.9979, 0.4392, 0.7563], ["O", 0.4476, 0.8634, 0.7317], ["O", 0.2458, 0.6763, 0.5222], ["O", 0.5281, 0.6453, 0.881], ["Al", 0.0125, 0.4328, 0.9464], ["Al", 0.5424, 0.5272, 0.8448], ["O", 0.3958, 0.3524, 0.9681], ["Al", 0.102, 0.6348, 0.5389], ["O", 0.9113, 0.2795, 0.6903], ["O", 0.8084, 0.016, 0.9462], ["Al", 0.6766, 0.981, 0.5944], ["O", 0.3027, 0.903, 0.8027], ["O", 0.486, 0.7719, 0.9462], ["O", 0.1609, 0.1789, 0.8776], ["O", 0.8831, 0.3661, 0.4926], ["O", 0.1284, 0.1941, 0.9713], ["Al", 0.5494, 0.0421, 0.8386], ["O", 0.7755, 0.7416, 0.67], ["O", 0.6727, 0.7172, 0.7541], ["O", 0.7142, 0.3421, 0.5757], ["O", 0.0837, 0.0772, 0.4895], ["O", 0.0175, 0.9749, 0.5758], ["Al", 0.2577, 0.0672, 0.6992], ["O", 0.8315, 0.5789, 0.7262], ["O", 0.0849, 0.8181, 0.8014], ["O", 0.7604, 0.6475, 0.8867], ["O", 0.457, 0.9504, 0.876], ["O", 0.5258, 0.4191, 0.8862], ["Al", 0.3954, 0.4132, 0.9166], ["Al", 0.4731, 0.439, 0.751], ["Al", 0.0352, 0.684, 0.9114], ["O", 0.4205, 0.0958, 0.8152], ["O", 0.7093, 0.9269, 0.7232], ["O", 0.706, 0.2908, 0.858], ["O", 0.4213, 0.763, 0.6386], ["Al", 0.3768, 0.6231, 0.5428], ["O", 0.8179, 0.0571, 0.7906], ["Al", 0.973, 0.3281, 0.854], ["Al", 0.6457, 0.7046, 0.5443], ["Al", 0.7562, 0.3933, 0.8208], ["O", 0.4432, 0.5077, 0.5144], ["O", 0.6751, 0.0578, 0.8712], ["Al", 0.016, 0.9105, 0.7096], ["O", 0.1608, 0.9512, 0.7283], ["O", 0.7357, 0.2053, 0.5111], ["O", 0.212, 0.5453, 0.6543], ["O", 0.5944, 0.2511, 0.9456], ["O", 0.7711, 0.4862, 0.6455], ["Al", 0.812, 0.788, 0.8749], ["O", 0.9389, 0.7992, 0.9038], ["Al", 0.7543, 0.4805, 0.5924], ["O", 0.9677, 0.6014, 0.6421], ["O", 0.2863, 0.3386, 0.8904], ["Al", 0.8251, 0.6048, 0.6672], ["O", 0.4936, 0.3494, 0.5939], ["O", 0.9916, 0.1131, 0.6404], ["Al", 0.0786, 0.6978, 0.6603], ["Al", 0.1083, 0.851, 0.5857], ["O", 0.4596, 0.7065, 0.7971], ["O", 0.2084, 0.9272, 0.5519], ["O", 0.2862, 0.1134, 0.5213], ["O", 0.6482, 0.6436, 0.9687], ["Al", 0.0001, 0.4829, 0.6091], ["Al", 0.455, 0.9237, 0.9335], ["Al", 0.1187, 0.3484, 0.7695], ["O", 0.2942, 0.3513, 0.641], ["O", 0.9644, 0.0235, 0.8879], ["Al", 0.1122, 0.6695, 0.8159], ["O", 0.1258, 0.7389, 0.9515], ["O", 0.1583, 0.1824, 0.6888], ["O", 0.6299, 0.1353, 0.8026], ["O", 0.018, 0.2326, 0.7582], ["O", 0.3171, 0.9617, 0.6646], ["Al", 0.0906, 0.05, 0.8654], ["O", 0.1193, 0.5255, 0.5782], ["O", 0.3158, 0.9376, 0.9528], ["O", 0.1939, 0.9449, 0.8774]]}, "structure_after_r2scan": {"lattice_angstrom": [[11.771, 0.0, 0.0], [0.0, 11.771, 0.0], [0.0, 0.0, 31.787]], "sites_fractional": [["Al", 0.9823, 0.9952, 0.4592], ["In", 0.2096, 0.1835, 0.4606], ["Al", 0.965, 0.47, 0.4703], ["In", 0.2534, 0.7652, 0.4631], ["Al", 0.4768, 0.9741, 0.4617], ["In", 0.7645, 0.2691, 0.4533], ["Al", 0.5162, 0.5466, 0.4701], ["In", 0.7522, 0.7414, 0.4615], ["As", 0.1059, 0.3596, 0.4238], ["As", 0.3826, 0.1178, 0.4158], ["As", 0.1065, 0.87, 0.4161], ["As", 0.382, 0.6299, 0.4182], ["As", 0.5998, 0.3861, 0.4215], ["As", 0.8814, 0.1243, 0.4116], ["As", 0.6123, 0.8678, 0.4173], ["As", 0.8828, 0.6114, 0.417], ["Al", 0.0005, 0.2493, 0.3693], ["In", 0.2456, 0.9937, 0.3692], ["Al", 0.9943, 0.7413, 0.3707], ["In", 0.244, 0.4926, 0.3743], ["Al", 0.4969, 0.2525, 0.3717], ["In", 0.7421, 0.9944, 0.3697], ["Al", 0.4984, 0.7483, 0.3699], ["In", 0.742, 0.4965, 0.3706], ["As", 0.1142, 0.125, 0.324], ["As", 0.3858, 0.375, 0.324], ["As", 0.1142, 0.625, 0.324], ["As", 0.3858, 0.875, 0.324], ["As", 0.6142, 0.125, 0.324], ["As", 0.8858, 0.375, 0.324], ["As", 0.6142, 0.625, 0.324], ["As", 0.8858, 0.875, 0.324], ["Al", 0.0, 0.0, 0.2777], ["In", 0.25, 0.25, 0.2777], ["Al", 0.0, 0.5, 0.2777], ["In", 0.25, 0.75, 0.2777], ["Al", 0.5, 0.0, 0.2777], ["In", 0.75, 0.25, 0.2777], ["Al", 0.5, 0.5, 0.2777], ["In", 0.75, 0.75, 0.2777], ["As", 0.1142, 0.375, 0.2314], ["As", 0.3858, 0.125, 0.2314], ["As", 0.1142, 0.875, 0.2314], ["As", 0.3858, 0.625, 0.2314], ["As", 0.6142, 0.375, 0.2314], ["As", 0.8858, 0.125, 0.2314], ["As", 0.6142, 0.875, 0.2314], ["As", 0.8858, 0.625, 0.2314], ["Al", 0.0, 0.25, 0.1852], ["In", 0.25, 0.0, 0.1852], ["Al", 0.0, 0.75, 0.1852], ["In", 0.25, 0.5, 0.1852], ["Al", 0.5, 0.25, 0.1852], ["In", 0.75, 0.0, 0.1852], ["Al", 0.5, 0.75, 0.1852], ["In", 0.75, 0.5, 0.1852], ["As", 0.1142, 0.125, 0.1389], ["As", 0.3858, 0.375, 0.1389], ["As", 0.1142, 0.625, 0.1389], ["As", 0.3858, 0.875, 0.1389], ["As", 0.6142, 0.125, 0.1389], ["As", 0.8858, 0.375, 0.1389], ["As", 0.6142, 0.625, 0.1389], ["As", 0.8858, 0.875, 0.1389], ["Al", 0.0012, 0.001, 0.0951], ["In", 0.2627, 0.2409, 0.0932], ["Al", 0.9969, 0.5035, 0.0917], ["In", 0.2581, 0.744, 0.0925], ["Al", 0.498, 0.0008, 0.0898], ["In", 0.7492, 0.2521, 0.0915], ["Al", 0.5031, 0.4983, 0.0916], ["In", 0.7613, 0.7372, 0.0905], ["As", 0.1307, 0.3807, 0.0548], ["As", 0.3955, 0.1327, 0.0385], ["As", 0.1355, 0.895, 0.0528], ["As", 0.3931, 0.6229, 0.0421], ["As", 0.6149, 0.3769, 0.043], ["As", 0.8966, 0.129, 0.0486], ["As", 0.6151, 0.8666, 0.047], ["As", 0.9038, 0.6297, 0.0397], ["Al", 0.0159, 0.2646, 0.0077], ["In", 0.2137, 0.0493, 0.9984], ["Al", 0.0371, 0.825, 0.993], ["In", 0.268, 0.4778, 0.999], ["Al", 0.4976, 0.2729, 0.9895], ["In", 0.7775, 0.9748, 0.0109], ["Al", 0.5341, 0.7258, 0.9977], ["In", 0.7573, 0.4983, 0.9978], ["O", 0.9416, 0.5641, 0.9278], ["O", 0.7956, 0.97, 0.5668], ["Al", 0.9813, 0.1677, 0.6954], ["O", 0.0775, 0.9486, 0.9567], ["Al", 0.9279, 0.947, 0.9343], ["Al", 0.1469, 0.942, 0.7847], ["O", 0.055, 0.3602, 0.632], ["O", 0.2006, 0.6184, 0.7862], ["Al", 0.5858, 0.1636, 0.5243], ["O", 0.0051, 0.3344, 0.9076], ["Al", 0.9204, 0.7991, 0.7943], ["O", 0.9455, 0.0511, 0.7272], ["O", 0.679, 0.8453, 0.9058], ["Al", 0.7571, 0.8007, 0.721], ["O", 0.4249, 0.4915, 0.8078], ["O", 0.6566, 0.5248, 0.8152], ["O", 0.6049, 0.1314, 0.5801], ["Al", 0.2016, 0.2953, 0.8464], ["Al", 0.1878, 0.8704, 0.9276], ["Al", 0.3902, 0.6826, 0.9129], ["Al", 0.8722, 0.8602, 0.5383], ["Al", 0.68, 0.5727, 0.7579], ["O", 0.3285, 0.5787, 0.5941], ["O", 0.0962, 0.6557, 0.8692], ["O", 0.7332, 0.4432, 0.9299], ["Al", 0.3101, 0.9019, 0.8585], ["Al", 0.3999, 0.2771, 0.6354], ["O", 0.3487, 0.5392, 0.7347], ["Al", 0.4005, 0.0377, 0.6297], ["O", 0.0329, 0.5719, 0.4968], ["O", 0.1681, 0.4116, 0.7229], ["O", 0.7534, 0.0348, 0.6388], ["O", 0.4471, 0.294, 0.7476], ["O", 0.8976, 0.8625, 0.9848], ["Al", 0.4278, 0.3796, 0.5433], ["Al", 0.2807, 0.6722, 0.6369], ["Al", 0.6335, 0.3432, 0.9083], ["Al", 0.5055, 0.2138, 0.7047], ["Al", 0.2642, 0.2162, 0.5638], ["O", 0.892, 0.2009, 0.5757], ["O", 0.5372, 0.0366, 0.5042], ["Al", 0.2077, 0.5718, 0.7132], ["Al", 0.3461, 0.6098, 0.7848], ["Al", 0.2294, 0.4661, 0.6033], ["O", 0.8989, 0.8284, 0.7408], ["O", 0.892, 0.2116, 0.8338], ["Al", 0.3601, 0.2035, 0.7795], ["O", 0.0667, 0.0523, 0.8091], ["O", 0.5532, 0.0027, 0.9534], ["Al", 0.6536, 0.0176, 0.6793], ["Al", 0.668, 0.0447, 0.7653], ["O", 0.6153, 0.8452, 0.5838], ["Al", 0.8781, 0.0544, 0.6031], ["Al", 0.4732, 0.8222, 0.5937], ["O", 0.9245, 0.3709, 0.9876], ["O", 0.6567, 0.5887, 0.5724], ["Al", 0.8839, 0.3399, 0.7413], ["O", 0.7666, 0.3519, 0.7726], ["O", 0.4662, 0.7288, 0.5502], ["O", 0.3559, 0.1617, 0.6017], ["O", 0.2777, 0.3641, 0.5578], ["O", 0.2968, 0.7842, 0.8934], ["O", 0.544, 0.9411, 0.7929], ["Al", 0.6701, 0.9948, 0.9211], ["O", 0.5797, 0.4952, 0.7334], ["Al", 0.625, 0.7053, 0.9176], ["Al", 0.6005, 0.2699, 0.6044], ["O", 0.6072, 0.1165, 0.7191], ["O", 0.9558, 0.6516, 0.7959], ["O", 0.0024, 0.7642, 0.5541], ["Al", 0.7425, 0.1561, 0.836], ["O", 0.8584, 0.4479, 0.853], ["O", 0.1464, 0.4234, 0.9544], ["Al", 0.9419, 0.1174, 0.7853], ["O", 0.5396, 0.9931, 0.6445], ["O", 0.6087, 0.6484, 0.4885], ["O", 0.2603, 0.7187, 0.6934], ["O", 0.8092, 0.8291, 0.8255], ["Al", 0.3277, 0.9729, 0.5342], ["Al", 0.3488, 0.8369, 0.687], ["O", 0.8792, 0.4427, 0.5758], ["O", 0.3588, 0.903, 0.4862], ["O", 0.763, 0.7641, 0.526], ["O", 0.9011, 0.9031, 0.4869], ["O", 0.1221, 0.1818, 0.575], ["Al", 0.1596, 0.3383, 0.6753], ["O", 0.1567, 0.7483, 0.6177], ["O", 0.0632, 0.6378, 0.7137], ["O", 0.3434, 0.5561, 0.9324], ["O", 0.3995, 0.95, 0.5821], ["O", 0.3219, 0.0864, 0.7471], ["O", 0.2437, 0.2833, 0.7938], ["O", 0.0815, 0.3703, 0.8275], ["O", 0.4842, 0.2693, 0.5159], ["Al", 0.1469, 0.2838, 0.9255], ["Al", 0.9559, 0.5858, 0.7468], ["O", 0.377, 0.1687, 0.6782], ["Al", 0.0101, 0.2301, 0.6077], ["Al", 0.3969, 0.9789, 0.7745], ["Al", 0.5297, 0.7998, 0.7686], ["O", 0.0098, 0.8464, 0.6641], ["Al", 0.1036, 0.0537, 0.5438], ["O", 0.5501, 0.2682, 0.6568], ["Al", 0.819, 0.3079, 0.545], ["Al", 0.8187, 0.5277, 0.8977], ["O", 0.9795, 0.4458, 0.7579], ["O", 0.4303, 0.8714, 0.7324], ["O", 0.2319, 0.6808, 0.5231], ["O", 0.5145, 0.6511, 0.8819], ["Al", 0.0004, 0.4377, 0.948], ["Al", 0.5279, 0.533, 0.8461], ["O", 0.3854, 0.3576, 0.9694], ["Al", 0.0876, 0.639, 0.5391], ["O", 0.8925, 0.2848, 0.6919], ["O", 0.7955, 0.0208, 0.9475], ["Al", 0.6613, 0.9865, 0.5942], ["O", 0.2865, 0.9115, 0.8038], ["O", 0.4733, 0.7763, 0.9474], ["O", 0.1446, 0.1854, 0.8782], ["O", 0.8736, 0.3695, 0.4941], ["O", 0.1196, 0.1983, 0.9722], ["Al", 0.5344, 0.0483, 0.8398], ["O", 0.7579, 0.746, 0.6717], ["O", 0.6559, 0.7263, 0.7553], ["O", 0.6979, 0.3469, 0.577], ["O", 0.071, 0.0817, 0.4905], ["O", 0.0021, 0.979, 0.5776], ["Al", 0.2442, 0.0789, 0.6997], ["O", 0.8138, 0.5841, 0.728], ["O", 0.0686, 0.8259, 0.8028], ["O", 0.7466, 0.6524, 0.8879], ["O", 0.4424, 0.9567, 0.8768], ["O", 0.5123, 0.4246, 0.8873], ["Al", 0.3822, 0.4181, 0.9179], ["Al", 0.4563, 0.4457, 0.7526], ["Al", 0.0216, 0.6885, 0.9129], ["O", 0.4057, 0.1032, 0.8164], ["O", 0.6928, 0.9348, 0.7238], ["O", 0.6911, 0.2969, 0.859], ["O", 0.4019, 0.7712, 0.6389], ["Al", 0.3624, 0.6266, 0.5435], ["O", 0.8017, 0.0641, 0.7911], ["Al", 0.9576, 0.3326, 0.8556], ["Al", 0.6299, 0.709, 0.5446], ["Al", 0.7409, 0.3992, 0.822], ["O", 0.4283, 0.5109, 0.5151], ["O", 0.6605, 0.0635, 0.8723], ["Al", 0.9998, 0.918, 0.711], ["O", 0.1444, 0.957, 0.7293], ["O", 0.725, 0.2123, 0.5126], ["O", 0.196, 0.5498, 0.6552], ["O", 0.5817, 0.2542, 0.9459], ["O", 0.746, 0.4928, 0.6475], ["Al", 0.798, 0.7929, 0.8766], ["O", 0.9243, 0.8028, 0.9059], ["Al", 0.7362, 0.4856, 0.5941], ["O", 0.9486, 0.6048, 0.6433], ["O", 0.2726, 0.343, 0.8916], ["Al", 0.8054, 0.609, 0.6688], ["O", 0.476, 0.3545, 0.5948], ["O", 0.9742, 0.118, 0.6421], ["Al", 0.0566, 0.7048, 0.6614], ["Al", 0.0909, 0.8534, 0.5856], ["O", 0.4414, 0.7146, 0.7976], ["O", 0.1899, 0.9283, 0.5518], ["O", 0.2724, 0.1149, 0.5229], ["O", 0.6372, 0.6485, 0.9696], ["Al", 0.9847, 0.4886, 0.6098], ["Al", 0.4416, 0.9288, 0.9343], ["Al", 0.1011, 0.3556, 0.7706], ["O", 0.2764, 0.357, 0.6414], ["O", 0.9501, 0.0258, 0.889], ["Al", 0.0954, 0.6775, 0.817], ["O", 0.1135, 0.7437, 0.9524], ["O", 0.1407, 0.1903, 0.6899], ["O", 0.6143, 0.1416, 0.8039], ["O", 0.0017, 0.2393, 0.7593], ["O", 0.3, 0.9702, 0.6655], ["Al", 0.0752, 0.0558, 0.8663], ["O", 0.1037, 0.5305, 0.5791], ["O", 0.3025, 0.9427, 0.9538], ["O", 0.1797, 0.9516, 0.8786]]}, "definitions": "The barrier for holes is the channel's valence edge less the insulator's, and that for electrons is the insulator's conduction edge less the channel's. By our own rule, the glass's valence edge passes over one filled level for every 20 anions, which in oxides usually puts it 0.2 to 0.7 eV under the highest, and with nitrogen can put it further. Its conduction edge passes over up to as many empty levels that are spread over fewer than ten atoms.", "run_times": ["r²SCAN and HSE06 on the channel's crystal in our DFT code (8 atoms): 322 s on 16 vCPUs (Intel Xeon).", "melt, quench and vibrations of the glass with PET-MAD, 6 runs (125 atoms): 1,840 to 2,189 s each on 4 vCPUs (Intel Xeon).", "r²SCAN relaxation of the glass in our DFT code, 6 runs (125 atoms): 111 to 282 s each on 16 vCPUs (AMD EPYC, Intel Xeon).", "levels of the glass in our DFT code, once with HSE06 and twice with dielectric-dependent PBE0, 6 runs (125 atoms): 141 to 354 s each on 16 vCPUs (AMD EPYC, Intel Xeon).", "melt and quench of the insulator on the channel with PET-MAD, 10 runs (270 atoms): 709 to 1,705 s each on 16 vCPUs (AMD EPYC, Intel Xeon).", "r²SCAN relaxation of the stack in our DFT code, 10 runs (270 atoms): 122 to 547 s each on 16 vCPUs (AMD EPYC, Intel Xeon)."]}